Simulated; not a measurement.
{"formula": "MnRu2", "space_group": "Cm", "property": "magnetic ground state among collinear orders", "method": {"name": "r²SCAN", "program": "dft", "known_error": "On metals of V to Ni other than oxides and halides in our tests, it told rightly whether a magnet has a net moment or is an antiferromagnet in 82 of 96, made strong magnets' net moments 14% too large on average, and gave moments to 13 of 22 that have no magnetic order. Its competing phases and elements may have used any of our builds. Put on one zero, their energies agreed within 0.13 meV per atom in nine of ten, but about one magnetic run in fifty ended in another state."}, "notes": ["The moments are spins alone, and a site's is that within a sphere whose radius is about 0.4 of its atom's shortest bond.", "A label such as Mn1 counts that element's sites, in the structure's order.", "Plain r²SCAN's moments in the antiferromagnetic metals that we tested were about right where the measured ones are large, but 1 to 2 μB too high where those are about 2 μB or less. Plain r²SCAN also gives moments, small or large, to many metals that have no magnetic order.", "r²SCAN's large moments on Mn made several metals' volumes over 5% too large in our tests."], "caution": "Some of these results are doubtful; see the notes after them.", "values": {"magnetic_order": "antiferromagnetic", "kind_of_order_is_decided_in_this_method": true, "net_moment_μB_per_formula_unit": 0.0, "site_moments_μB": {"Mn1": [3.36, -3.36], "Mn2": [3.34, -3.34], "Ru1": [0.42, -0.42], "Ru2": [0.32, -0.32], "Ru3": [0.04, -0.04], "Ru4": [0.18, -0.18]}, "list_of_orders": [{"order": "the ground state's order (spins opposed in all of the Mn1–Mn1 pairs at 2.73 Å, half of the Mn1–Mn2 pairs at 2.83 Å, none at 4.18 Å, all at 4.55 Å and all at 6.48 Å)", "energy_meV_per_magnetic_atom": -190}, {"order": "spins opposed in all of the Mn1–Mn1 pairs at 2.73 Å, half of the Mn1–Mn2 pairs at 2.83 Å, none at 4.18 Å, all at 4.55 Å and none at 6.48 Å", "energy_meV_per_magnetic_atom": -183}, {"order": "spins opposed in all of the Mn1–Mn1 pairs at 2.73 Å, half of the Mn1–Mn2 pairs at 2.83 Å, all at 4.18 Å, all at 4.55 Å and none at 6.48 Å", "energy_meV_per_magnetic_atom": -156}, {"order": "parallel spins", "energy_meV_per_magnetic_atom": 0}]}, "structure": {"cell": {"a": 9.712, "b": 2.713, "c": 6.316, "beta": 103.68}, "sites": [["Mn", "2a", 0, 0, 0], ["Mn", "2a", 0.3235, 0, 0.6575], ["Ru", "2a", 0.0508, 0, 0.6067], ["Ru", "2a", 0.3829, 0, 0.275], ["Ru", "2a", 0.6611, 0, 0.3313], ["Ru", "2a", 0.7191, 0, 0.9438]], "relaxed_in": "r²SCAN", "starting_structure": "a calculated one from the Alexandria database"}, "ground_state": {"method": "r²SCAN", "program": "dft", "energy_above_hull_meV_per_atom": 58}, "notes_on_the_results": {"notes": ["By their coarse meshes of k-points, the list's energies can be several meV off.", "Another structure of this formula, one from Alexandria in space group Cmcm, lies 23 meV per atom below the crystal.", "Spins are opposed in all of the Mn1–Mn1 pairs at 2.71 Å and in all of the Mn2–Mn2 pairs at 2.71 Å. The spins form alternating (111) layers, 2.3 Å apart.", "This is the lowest state found from 15 collinear starts. The list's distances and energies, per Mn, are from rougher runs with fewer k-points, on the structure relaxed from parallel spins. With the two compared states relaxed and with the full k-points, this state lies 205 meV per Mn below parallel spins. The list leaves out further states, from −129 up.", "In its magnetic order, a distortion strains the crystal by up to 0.2% and shifts atoms by up to 0.05 Å, which is averaged out in the structure that is given."]}}